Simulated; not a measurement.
{"formula": "BiIn2SnTe4", "space_group": "P2/m", "property": "Bader charges", "method": {"name": "r²SCAN+rVV10, with Bader's analysis of the density", "program": "our DFT code", "known_error": "In our tests on over 100 crystals, our DFT code's and VASP's mean charges of an element differed by 0.01 e in the median, and by about 0.3 e at most, in perchlorates, where our DFT code's match a calculation with all the electrons."}, "notes": ["A Bader charge is not an oxidation state: in a salt it's usually smaller, and in an alloy it also counts how the atoms share the space.", "Our own script averages the atoms' charges, and gives any maximum of the density on a bond between two like atoms of a non-metal or metalloid to those atoms.", "Electrons between the atoms, as in an electride, count as an atom's unless the density has a maximum there.", "The values leave out spin–orbit coupling."], "values": {"mean_charges_e": {"Bi": 0.69, "In": 0.62, "Sn": 0.67, "Te": -0.65}, "mean_basin_volumes_Å3": {"Bi": 27.9, "In": 24.5, "Sn": 25.7, "Te": 37.4}}, "structure": {"cell": {"a": 7.691, "b": 4.461, "c": 7.787, "beta": 109.26}, "sites": [["Bi", "1a", 0, 0, 0], ["In", "1f", 0, 0.5, 0.5], ["In", "1g", 0.5, 0, 0.5], ["Sn", "1e", 0.5, 0.5, 0], ["Te", "2m", 0.2507, 0, 0.7499], ["Te", "2n", 0.2509, 0.5, 0.2507]], "relaxed_in": "r²SCAN+rVV10", "starting_structure": "a calculated one from the Alexandria database"}, "ground_state": {"method": "r²SCAN+rVV10", "program": "our DFT code", "energy_above_hull_meV_per_atom": 44, "magnetic_order": "none"}, "run_times": {"this_property": ["Our DFT code, r²SCAN+rVV10 single point with Bader charges (8 atoms, 336 k-points): 16 s on 16 vCPUs (AMD EPYC)."]}}